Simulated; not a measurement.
{"formula": "EuCu4As2", "space_group": "R-3m", "property": "plasma frequency and Fermi velocity", "method": {"name": "r²SCAN", "program": "The DFT code and BoltzTraP2 26.3.1", "known_error": "In our tests on 28 metals, its plasma frequencies missed the measured ones by 13% in the median and were mostly too high, most of all in the magnets Fe and FeSn, at 1.7 and 2.6 times the measured."}, "notes": ["BoltzTraP2 interpolated the bands from 213 irreducible k-points. The sums over the Fermi surface are at 300 K, without spin–orbit coupling. The plasma frequency is Drude's, unscreened. All electrons are taken to have one mean free path λ, which isn't calculated. Correlations that make electrons heavier are left out.", "These are the figures of the magnetic order that is given, and can change much with that order.", "The remaining notes are on the crystal's structure and ground state.", "r²SCAN puts Eu's filled 4f levels too high, which narrows the gap of a compound of divalent Eu or closes it, and its volume can be 5% too small. It also binds trivalent Eu too weakly, by about 0.6 eV for each Eu atom beyond its usual error, in our test against measurement.", "A non-collinear magnetic order, of which none was calculated, may be lower.", "r²SCAN can choose the wrong magnetic order in a metal."], "structure": {"cell": {"a": 4.131, "c": 23.011}, "sites": [["Eu", "3a", 0, 0, 0], ["Cu", "6c", 0, 0, 0.1459], ["Cu", "6c", 0, 0, 0.4402], ["As", "6c", 0, 0, 0.2513]], "relaxed_in": "r²SCAN", "starting_structure": "a measured one from the Crystallography Open Database"}, "values": {"plasma_frequency_eV": 3.38, "rms_fermi_velocity_1e5_m_per_s": 4.61, "resistivity_times_mean_free_path_1e-16_ohm_m2": 21.2, "lowest_plasma_frequency_eV": 3.35, "highest_plasma_frequency_eV": 3.44, "resistivity_times_mean_free_path_along_best_axis_1e-16_ohm_m2": 20.8, "resistivity_times_mean_free_path_along_worst_axis_1e-16_ohm_m2": 22.2, "spin_polarisation_of_current_percent": 11}, "ground_state": {"method": "r²SCAN", "program": "dft", "energy_above_hull_meV_per_atom": 24, "magnetic_order": "ferromagnetic"}, "notes_on_the_results": {"notes": ["The plasma frequency is 3.35 eV in the ab plane and 3.44 along c, with a root mean square of 3.38.", "The resistivity times λ is 20.8 × 10⁻¹⁶ Ω m² in the ab plane and 22.2 along c, with a harmonic mean of 21.2.", "The mean plasma frequency is 2.52 eV for the majority spin and 2.26 eV for the minority spin, which add in squares. In these sums the two spins have 0.23 and 0.10 states per eV and atom, with root-mean-square velocities of 4.09 and 5.66 × 10⁵ m/s. With one relaxation time, the current's spin polarisation is 11%, in favour of the majority spin."]}, "run_times": {"this_property": ["r²SCAN single point with band energies, 3 runs (7 atoms, 864 k-points, spin-polarised): from 11 s (bands at 80 k-points) to 21 s (bands at 320 k-points) on 16 vCPUs (AMD EPYC), summing to 47 s.", "BoltzTraP2, band interpolation and Boltzmann transport, 2 runs (7 atoms, 15 bands): 14 s (80 irreducible k-points) and 16 s (213 irreducible k-points) on 4 vCPUs (Intel Xeon).", "Together these used 15 vCPU-minutes."]}}